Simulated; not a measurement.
{"formula": "Au2SbTe2", "space_group": "P-3m1", "property": "plasma frequency and Fermi velocity", "method": {"name": "r²SCAN+rVV10", "program": "The DFT code and BoltzTraP2 26.3.1", "known_error": "In our tests on 28 metals, its plasma frequencies missed the measured ones by 13% in the median and were mostly too high, most of all in the magnets Fe and FeSn, at 1.7 and 2.6 times the measured."}, "notes": ["BoltzTraP2 interpolated the bands from 449 irreducible k-points. The sums over the Fermi surface are at 300 K, without spin–orbit coupling. The plasma frequency is Drude's, unscreened. All electrons are taken to have one mean free path λ, which isn't calculated. Correlations that make electrons heavier are left out."], "structure": {"cell": {"a": 4.055, "c": 8.925}, "sites": [["Au", "2d", "1/3", "2/3", 0.1854], ["Sb", "1a", 0, 0, 0], ["Te", "2d", "1/3", "2/3", 0.6508]], "relaxed_in": "r²SCAN+rVV10", "starting_structure": "a calculated one from the Alexandria database"}, "values": {"plasma_frequency_eV": 5.22, "rms_fermi_velocity_1e5_m_per_s": 6.97, "resistivity_times_mean_free_path_1e-16_ohm_m2": 13.2, "lowest_plasma_frequency_eV": 5.2, "highest_plasma_frequency_eV": 5.27, "resistivity_times_mean_free_path_along_best_axis_1e-16_ohm_m2": 13.2, "resistivity_times_mean_free_path_along_worst_axis_1e-16_ohm_m2": 13.4}, "ground_state": {"method": "r²SCAN+rVV10", "program": "dft", "energy_above_hull_meV_per_atom": 109, "magnetic_order": "none"}, "notes_on_the_results": {"notes": ["The plasma frequency is 5.20 eV in the ab plane and 5.27 along c, with a root mean square of 5.22. On their own k-mesh, these sums have 0.55 states per eV and atom at the Fermi level.", "The resistivity times λ is 13.2 × 10⁻¹⁶ Ω m² in the ab plane and 13.4 along c, with a harmonic mean of 13.2."]}, "run_times": {"this_property": ["r²SCAN+rVV10 single point with band energies (5 atoms, 450 k-points, bands at 69 k-points): 16 s on 4 vCPUs (Intel Xeon).", "r²SCAN+rVV10 single point with band energies, 4 runs (5 atoms, 450 k-points): from 9 s (bands at 320 k-points) to 23 s (bands at 449 k-points) on 16 vCPUs, summing to 58 s.", "BoltzTraP2, band interpolation and Boltzmann transport, 3 runs (5 atoms, 6 bands): from 9 s (69 irreducible k-points) to 10 s (449 irreducible k-points) on 4 vCPUs (AMD EPYC), summing to 29 s.", "Together these used 18 vCPU-minutes."]}}